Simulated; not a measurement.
{"material": "amorphous Hf₆₇Zr₂₀Si₁₃ oxide", "family": "amorphous high-κ oxides", "design": {"base": "Hf", "second": "Zr", "second_percent": 20, "third": "Si", "third_percent": 13, "fourth": null, "fourth_percent": 0, "nitrogen": 0}, "nominal_atomic_percent": {"Hf": 22.33, "O": 66.67, "Si": 4.33, "Zr": 6.67}, "method": "One cell of this glass, which learned potentials quenched from the melt and DFT then relaxed. One cell's values scatter about the glass's. Springs kept the hot anions from pairing. So fast a quench leaves more disorder than a real glass has, and the composition may really crystallise or unmix. VASP then calculated the cells in r²SCAN+rVV10 at one k-point, without spin. A cell counts as relaxed if no force is over 0.15 eV/Å. A learned potential proposes how the ions follow a strain or a field, and directions in which it slides are pinned. That can leave one cell's modulus a fifth too high. The moduli are Voigt's averages, an upper bound. Neighbours are counted within 1.32 times the cation's usual distance to its three nearest anions, and their means are over the cations. The mean bond length averages each kind of bond's median. The formation energy is from the elements' crystals and molecules, whose runs had their own cutoff and k-meshes, with no correction. The electrons' responses are plain r²SCAN's. The spectrum is of independent electrons on a finer mesh, with the empty bands raised by HSE06's shift. Tauc's line is fitted where α is 30,000 to 200,000 per cm, and no gap is given where it ends well below the cells' lowest transitions. The index is at 633 nm, from ε∞ in a finite field, with that spectrum's dispersion.", "check_against_measurements": {"summary": "Against measurements on dense films and bulk glasses of oxides and oxynitrides, this method's mean error, and its root-mean-square error in a change, were: density 1% low and 5% (45 cases); Young's modulus 18% low and 21% (29 cases); index 1% high and 3% (34 cases); dielectric constant κ 3% low and 37% (76 cases); Tauc gap 13% low and 23% (31 cases, and 1 with no value). Over amorphous materials of all sorts, they were 1% high and 2% for 50 bond lengths, and 1% high and 13% for 53 coordination numbers. No formation energy or thermal conductivity was compared.", "properties": {"density": {"bar": "met", "least_change_taken_as_resolved": "12%"}, "Young's modulus": {"bar": "missed, with an error in a change of 21% (23% among films), against a bar of 11% and 64% for predicting no change", "least_change_taken_as_resolved": "26%"}, "refractive index": {"bar": "missed, with an error in a change of 4.1% among films, against a bar of 3.5% and 19% for predicting no change", "least_change_taken_as_resolved": "7%"}, "dielectric constant κ": {"bar": "missed, with an error in a change of 37% (45% among films), against a bar of 15% and 90% for predicting no change", "least_change_taken_as_resolved": "57%"}, "Tauc gap": {"bar": "missed, with an error in a change of 23%, against a bar of 9% and 39% for predicting no change", "least_change_taken_as_resolved": "26%"}, "mean bond length": {"bar": "missed, with an error in a change of 2.7% among films, against a bar of 2% and 22% for predicting no change", "least_change_taken_as_resolved": "4%"}, "mean coordination number": {"bar": "missed, with an error in a change of 13% (15% among films), against a bar of 10% and 69% for predicting no change", "least_change_taken_as_resolved": "17%"}}}, "atoms_in_the_cell": {"Hf": 22, "O": 66, "Si": 4, "Zr": 7}, "density_g_per_cm3": 7.742, "youngs_modulus_gpa": 140.018, "mean_coordination": 6.061, "mean_bond_length_angstrom": 2.072, "formation_energy_ev_per_atom": -3.612, "static_dielectric_constant": 16.898, "refractive_index": 2.04, "tauc_gap_ev": 5.553, "bulk_modulus_gpa": 100.349, "shear_modulus_gpa": 55.236, "electronic_dielectric_constant": 4.047, "hse06_gap_between_levels_at_gamma_ev": 5.261, "failures": [], "structure_from_the_learned_potential": {"cubic_cell_side_angstrom": 10.743, "positions_angstrom": {"Hf": [[1.978, 1.348, 5.224], [4.992, 7.177, 7.771], [10.151, 9.836, 6.044], [4.079, 9.455, 10.333], [6.196, 4.324, 5.602], [9.015, 8.753, 2.641], [5.335, 1.861, 0.592], [5.397, 5.7, 10.714], [7.98, 1.823, 7.493], [1.965, 9.793, 2.856], [7.381, 9.46, 8.382], [4.55, 9.519, 4.928], [0.463, 8.49, 0.168], [2.009, 6.758, 5.196], [0.44, 4.004, 3.512], [8.146, 5.108, 8.095], [2.838, 6.779, 2.085], [10.406, 0.838, 1.481], [3.636, 4.088, 7.679], [3.549, 3.862, 2.838], [10.631, 1.061, 9.093], [7.574, 7.796, 5.396]], "O": [[2.305, 9.079, 0.895], [8.297, 8.151, 9.602], [3.02, 10.443, 8.95], [8.606, 5.516, 10.105], [1.61, 6.656, 0.371], [4.389, 7.58, 0.665], [6.211, 8.534, 4.051], [1.781, 4.149, 9.398], [8.146, 4.708, 1.774], [3.403, 0.027, 6.491], [5.216, 0.535, 9.824], [4.926, 10.214, 1.27], [4.641, 3.207, 4.633], [9.064, 0.363, 2.971], [8.591, 8.742, 6.963], [4.321, 5.357, 1.677], [8.407, 6.873, 3.484], [10.526, 10.317, 10.487], [1.505, 1.657, 10.082], [0.07, 2.625, 5.187], [3.934, 5.543, 9.226], [7.217, 1.768, 1.007], [1.494, 7.677, 3.436], [6.03, 8.549, 6.624], [0.65, 10.679, 7.487], [3.843, 8.556, 3.175], [6.548, 5.221, 3.88], [9.735, 2.121, 10.684], [3.468, 8.074, 6.129], [6.419, 0.464, 7.515], [0.817, 8.053, 8.968], [2.117, 5.524, 7.146], [0.704, 10.644, 4.658], [8.691, 0.289, 8.659], [8.88, 0.821, 5.89], [4.785, 5.438, 6.609], [4.888, 2.085, 2.56], [7.395, 6.07, 6.364], [0.836, 8.311, 6.177], [0.643, 5.255, 5.114], [10.142, 2.614, 2.507], [7.765, 3.262, 8.984], [1.731, 4.879, 2.278], [5.194, 2.865, 7.122], [3.296, 5.765, 3.996], [9.124, 4.336, 4.073], [10.099, 5.334, 7.793], [5.943, 3.792, 0.106], [0.03, 9.433, 2.068], [6.862, 6.928, 0.793], [1.503, 0.784, 2.041], [3.793, 2.628, 9.197], [9.549, 7.454, 0.975], [3.175, 0.119, 4.067], [7.508, 9.346, 1.63], [3.262, 7.834, 8.712], [3.273, 2.976, 0.873], [6.382, 6.09, 8.827], [7.857, 3.631, 6.525], [5.615, 0.474, 4.693], [9.083, 8.939, 4.601], [7.019, 2.551, 4.262], [5.603, 8.718, 9.155], [10.074, 2.501, 7.788], [2.126, 2.81, 3.833], [2.267, 2.78, 6.798]], "Si": [[2.484, 2.89, 10.2], [5.536, 1.921, 4.042], [8.304, 6.998, 10.725], [8.056, 5.272, 3.267]], "Zr": [[4.52, 1.039, 7.974], [5.762, 8.547, 1.997], [1.866, 6.256, 9.169], [8.155, 3.361, 0.284], [2.171, 9.198, 7.532], [8.976, 1.968, 4.18], [0.443, 3.985, 6.815]]}}, "structure_relaxed_by_dft": {"cubic_cell_side_angstrom": 10.714, "positions_angstrom": {"Hf": [[1.961, 1.333, 5.21], [4.967, 7.156, 7.755], [10.109, 9.82, 6.036], [4.05, 9.42, 10.302], [6.206, 4.313, 5.606], [8.977, 8.758, 2.639], [5.314, 1.831, 0.606], [5.372, 5.669, 10.679], [7.938, 1.833, 7.477], [1.96, 9.772, 2.849], [7.362, 9.44, 8.375], [4.541, 9.477, 4.921], [0.446, 8.463, 0.171], [1.988, 6.739, 5.177], [0.443, 3.984, 3.483], [8.153, 5.108, 8.086], [2.812, 6.759, 2.052], [10.373, 0.833, 1.458], [3.643, 4.082, 7.648], [3.556, 3.865, 2.859], [10.611, 1.069, 9.054], [7.56, 7.779, 5.381]], "O": [[2.297, 9.03, 0.889], [8.281, 8.126, 9.586], [3.0, 10.423, 8.924], [8.601, 5.5, 10.089], [1.575, 6.634, 0.344], [4.371, 7.554, 0.651], [6.208, 8.523, 4.035], [1.785, 4.13, 9.356], [8.12, 4.709, 1.769], [3.402, 0.012, 6.466], [5.205, 0.517, 9.793], [4.882, 10.198, 1.276], [4.607, 3.193, 4.662], [9.03, 0.348, 2.962], [8.564, 8.722, 6.953], [4.306, 5.348, 1.673], [8.375, 6.859, 3.491], [10.512, 10.291, 10.438], [1.509, 1.645, 10.067], [0.068, 2.602, 5.154], [3.92, 5.53, 9.186], [7.204, 1.741, 1.007], [1.482, 7.658, 3.413], [6.002, 8.519, 6.6], [0.678, 10.702, 7.418], [3.831, 8.527, 3.172], [6.511, 5.195, 3.864], [9.714, 2.115, 10.633], [3.453, 8.039, 6.115], [6.405, 0.446, 7.494], [0.791, 8.053, 8.93], [2.131, 5.511, 7.105], [0.692, 10.601, 4.621], [8.672, 0.295, 8.64], [8.847, 0.821, 5.875], [4.783, 5.429, 6.585], [4.899, 2.101, 2.574], [7.392, 6.051, 6.352], [0.827, 8.286, 6.154], [0.634, 5.232, 5.091], [10.091, 2.611, 2.473], [7.76, 3.267, 8.966], [1.729, 4.869, 2.253], [5.245, 2.864, 7.124], [3.282, 5.738, 3.986], [9.093, 4.315, 4.07], [10.127, 5.34, 7.816], [5.928, 3.766, 0.105], [0.029, 9.417, 2.052], [6.834, 6.896, 0.801], [1.501, 0.789, 2.022], [3.789, 2.619, 9.161], [9.513, 7.435, 0.999], [3.17, 0.126, 4.059], [7.471, 9.328, 1.599], [3.235, 7.814, 8.703], [3.288, 2.971, 0.873], [6.376, 6.064, 8.805], [7.889, 3.643, 6.516], [5.603, 0.463, 4.704], [9.064, 8.92, 4.596], [6.991, 2.553, 4.304], [5.583, 8.682, 9.135], [10.043, 2.503, 7.754], [2.117, 2.796, 3.808], [2.268, 2.774, 6.769]], "Si": [[2.488, 2.881, 10.176], [5.512, 1.915, 4.065], [8.277, 6.974, 0.002], [8.029, 5.259, 3.264]], "Zr": [[4.511, 1.027, 7.947], [5.737, 8.52, 1.992], [1.811, 6.236, 9.109], [8.136, 3.348, 0.295], [2.158, 9.174, 7.506], [8.949, 1.957, 4.162], [0.442, 3.967, 6.789]]}}, "run_times": ["melt and quench on the learned potential PET-MAD-S 1.6 (with VASP's single points, to correct its pressure), 6 runs (99 to 102 atoms): 6,994 to 7,560 s each on 4 vCPUs (AMD EPYC).", "r²SCAN+rVV10 relaxation in VASP, 6 runs (99 to 102 atoms): 458 to 1,005 s each on 16 vCPUs (AMD EPYC).", "r²SCAN response to a field in VASP, 4 runs (99 to 102 atoms): 974 to 2,151 s each on 16 vCPUs (AMD EPYC, Intel Xeon).", "r²SCAN+rVV10 force constants in VASP, 4 runs (99 to 102 atoms): 463 to 751 s each on 16 vCPUs (AMD EPYC, Intel Xeon).", "r²SCAN+rVV10 elastic constants in VASP, 6 runs (99 to 102 atoms): 769 to 1,354 s each on 16 vCPUs (AMD EPYC, Intel Xeon).", "HSE06 levels in VASP, 4 runs (99 to 102 atoms): 252 to 366 s each on 16 vCPUs (AMD EPYC).", "r²SCAN optical spectrum in VASP, 4 runs (99 to 102 atoms): 563 to 943 s each on 16 vCPUs (AMD EPYC)."]}